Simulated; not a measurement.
{"material": "amorphous Al₂Be₂O₅ on GaN", "family": "amorphous insulators on GaN and silicon carbide", "design": {"channel": "GaN", "host": "Al", "guest": "Be", "share": 0.5, "nitrogen": 0}, "what": "one cell of amorphous Al₂Be₂O₅", "formula": "Al30Be30O75", "method": "Quenched from the melt with the learned potential PET-MAD, which also gave the vibrations, and relaxed with its cell in r²SCAN (our DFT code). The gap with vibrations is from one snapshot, so its difference from the gap at rest is noisy. A gap is at Γ. It passes over one filled level for every 20 anions, and up to as many empty ones that are spread over fewer than ten atoms. The optical permittivity is from r²SCAN in VASP.", "check_against_measurements": {"summary": "Barriers for holes were compared with 18 photoemission values from three groups, mostly of simple oxides on GaN. A change of insulator within one group's values was 0.63 eV off, against 1.03 eV for predicting no change, but among the metal oxides alone it was hardly better than predicting no change. Barriers for electrons failed the same check (1.6 eV off, no better than no change), and oxynitrides, the interface's own dipole and the other properties are unchecked.", "properties": {"barrier for holes": {"bar": "missed, with an error in a change of 0.63 eV, where 0.5 was allowed and predicting no change gives 1.03", "least_change_taken_as_resolved": "0.65 eV"}}, "failed": {"barrier for electrons": "an error in a change of 1.63 eV, against a bar of 0.50 and 1.60 for predicting no change"}}, "known_limit": "Against 12 measured cases on GaN and SiC, ten of this method's conduction edges were within about 0.8 eV, as often high as low. MgO's was about 3 eV too low, and that of an oxide of Al and Ti 1.5 eV too high. So a change in the barrier for electrons between insulators was no better than predicting none.", "caveats": ["By our own rule, a cell is partly crystallised if its cations' strongest Bragg peak is over half a perfect crystal's. Glassy ones have 0.15 to 0.4 of it, and some lie between.", "The hybrid's gaps of these glasses can miss those of real films by about 2 eV either way. Silica's is 9.9 eV against a measured 8.9 (Afanas'ev and Stesmans, 2000), and MgO's barriers on GaN are 2.3 eV for holes and 0.1 for electrons, against a measured 1.2 and 2.8 (Supardan and colleagues, 2019)."], "quench_ps": 13.8, "partly_crystallised": false, "density_g_cm3": 2.61, "optical_permittivity_zz": 2.565, "gap_ev": {"r2scan": 4.642, "hse06": 5.745, "dielectric_dependent_pbe0": 7.892, "dielectric_dependent_pbe0_with_vibrations": 7.649}, "cations": {"Al": {"anions_around": 4.2, "median_bond_angstrom": 1.786}, "Be": {"anions_around": 3.567, "median_bond_angstrom": 1.606}}, "largest_force_left_ev_angstrom": 0.054, "structure_from_learned_potential": {"lattice_angstrom": [[11.37, 0.0, 0.0], [0.0, 11.37, 0.0], [0.0, 0.0, 11.37]], "sites_fractional": [["Al", 0.7933, 0.4762, 0.9646], ["Be", 0.1851, 0.8462, 0.6758], ["Al", 0.3174, 0.0699, 0.9375], ["O", 0.4719, 0.2534, 0.6107], ["Al", 0.4009, 0.265, 0.7517], ["Be", 0.2036, 0.6966, 0.2146], ["Al", 0.3671, 0.4776, 0.8532], ["Be", 0.4408, 0.7286, 0.1011], ["O", 0.8543, 0.5694, 0.6531], ["O", 0.1794, 0.8019, 0.8104], ["Be", 0.6055, 0.02, 0.5408], ["Be", 0.7191, 0.2659, 0.9252], ["Be", 0.9596, 0.6837, 0.8756], ["O", 0.4736, 0.5969, 0.3839], ["O", 0.5542, 0.9081, 0.5923], ["Al", 0.0143, 0.075, 0.7093], ["Be", 0.7885, 0.3235, 0.7471], ["O", 0.2953, 0.5227, 0.4887], ["Al", 0.4224, 0.8413, 0.5373], ["Al", 0.7711, 0.4643, 0.5701], ["O", 0.3395, 0.1235, 0.789], ["O", 0.1659, 0.0258, 0.9686], ["O", 0.4604, 0.6825, 0.6047], ["O", 0.304, 0.384, 0.7297], ["O", 0.0869, 0.4457, 0.6102], ["Al", 0.6049, 0.8451, 0.7265], ["Be", 0.6789, 0.7987, 0.066], ["O", 0.5423, 0.0295, 0.1653], ["O", 0.612, 0.058, 0.4123], ["O", 0.1419, 0.989, 0.7194], ["Be", 0.7085, 0.1381, 0.3627], ["Al", 0.8412, 0.8845, 0.863], ["O", 0.194, 0.8873, 0.3461], ["Be", 0.328, 0.8318, 0.3344], ["O", 0.9863, 0.2633, 0.4918], ["O", 0.7194, 0.4118, 0.8373], ["O", 0.3366, 0.7417, 0.2264], ["Be", 0.9367, 0.1265, 0.4723], ["Al", 0.8796, 0.2589, 0.1308], ["O", 0.0111, 0.4466, 0.1086], ["O", 0.0572, 0.606, 0.8055], ["O", 0.8478, 0.443, 0.4388], ["Be", 0.8032, 0.684, 0.701], ["Be", 0.6146, 0.5968, 0.1023], ["O", 0.3998, 0.1567, 0.3242], ["Al", 0.7993, 0.7273, 0.2533], ["Al", 0.2818, 0.0388, 0.6687], ["O", 0.8921, 0.0776, 0.6151], ["O", 0.7097, 0.6871, 0.1355], ["Be", 0.3964, 0.4757, 0.3867], ["Al", 0.1884, 0.5137, 0.3607], ["O", 0.648, 0.5235, 0.9966], ["O", 0.7204, 0.9434, 0.7772], ["O", 0.0743, 0.0787, 0.4235], ["Al", 0.766, 0.0831, 0.714], ["Al", 0.3218, 0.1946, 0.1884], ["Al", 0.5505, 0.3443, 0.2691], ["O", 0.1107, 0.7811, 0.584], ["Al", 0.1011, 0.0752, 0.1054], ["Be", 0.4169, 0.8186, 0.9197], ["Al", 0.0928, 0.9113, 0.8758], ["O", 0.8141, 0.8801, 0.234], ["Al", 0.8681, 0.0209, 0.241], ["O", 0.6603, 0.4549, 0.2934], ["O", 0.6748, 0.7148, 0.6824], ["O", 0.3144, 0.4918, 0.0041], ["Al", 0.0078, 0.5948, 0.0878], ["O", 0.9018, 0.588, 0.9663], ["O", 0.546, 0.8216, 0.0656], ["Al", 0.1627, 0.7715, 0.446], ["O", 0.2091, 0.0822, 0.2158], ["O", 0.6092, 0.2141, 0.0014], ["Al", 0.0903, 0.3488, 0.188], ["Al", 0.9863, 0.5087, 0.7091], ["O", 0.7848, 0.8675, 0.0074], ["Be", 0.2721, 0.622, 0.0204], ["Al", 0.3825, 0.2356, 0.4719], ["O", 0.0815, 0.4077, 0.3349], ["O", 0.8395, 0.0989, 0.3721], ["O", 0.7148, 0.3298, 0.624], ["Be", 0.5885, 0.6309, 0.6219], ["O", 0.6444, 0.2198, 0.2667], ["O", 0.9546, 0.9936, 0.8336], ["O", 0.6365, 0.5356, 0.54], ["O", 0.2997, 0.6085, 0.7823], ["Be", 0.4982, 0.9453, 0.0635], ["O", 0.81, 0.3304, 0.0177], ["O", 0.3542, 0.7255, 0.9945], ["O", 0.4103, 0.9529, 0.9613], ["O", 0.4335, 0.9081, 0.3823], ["O", 0.2389, 0.3228, 0.1681], ["O", 0.0287, 0.2122, 0.1261], ["Be", 0.3857, 0.6357, 0.496], ["Al", 0.6469, 0.1414, 0.1292], ["O", 0.3192, 0.7484, 0.4565], ["O", 0.2427, 0.3118, 0.4886], ["Be", 0.4095, 0.6207, 0.2562], ["Be", 0.4762, 0.2706, 0.0093], ["Be", 0.6115, 0.2452, 0.6147], ["O", 0.3678, 0.1708, 0.0399], ["O", 0.4525, 0.3322, 0.8826], ["O", 0.461, 0.3576, 0.3965], ["Be", 0.1793, 0.6682, 0.7939], ["Be", 0.1592, 0.0157, 0.3349], ["O", 0.7729, 0.1979, 0.8155], ["O", 0.4855, 0.7889, 0.8074], ["O", 0.9933, 0.9752, 0.1527], ["O", 0.9382, 0.7056, 0.1769], ["O", 0.1573, 0.6466, 0.0971], ["O", 0.2893, 0.1149, 0.5368], ["Be", 0.9564, 0.3608, 0.3937], ["O", 0.0934, 0.2025, 0.6652], ["Be", 0.3351, 0.4233, 0.1311], ["Be", 0.0102, 0.3139, 0.6274], ["O", 0.6479, 0.1148, 0.6231], ["Al", 0.1418, 0.191, 0.5113], ["Al", 0.9191, 0.8428, 0.0965], ["O", 0.5047, 0.5458, 0.801], ["O", 0.4933, 0.6106, 0.1526], ["Be", 0.604, 0.4867, 0.8708], ["O", 0.9209, 0.3646, 0.7213], ["O", 0.8712, 0.7515, 0.7932], ["Al", 0.4943, 0.0311, 0.317], ["O", 0.0015, 0.8116, 0.9635], ["Al", 0.6296, 0.577, 0.3911], ["O", 0.3171, 0.5048, 0.2658], ["Al", 0.2361, 0.4247, 0.5988], ["Be", 0.7873, 0.4097, 0.3235], ["O", 0.4592, 0.3408, 0.143], ["O", 0.1399, 0.6582, 0.3373], ["O", 0.3201, 0.895, 0.639], ["O", 0.8009, 0.1178, 0.1358], ["O", 0.8762, 0.3252, 0.2687], ["O", 0.7368, 0.6799, 0.3782], ["Be", 0.4307, 0.6638, 0.7571]]}, "structure_after_r2scan": {"lattice_angstrom": [[11.319, -0.268, 0.169], [-0.268, 11.585, -0.054], [0.169, -0.054, 11.07]], "sites_fractional": [["Al", 0.7857, 0.4728, 0.9615], ["Be", 0.1922, 0.8516, 0.6759], ["Al", 0.323, 0.0697, 0.9385], ["O", 0.4769, 0.2549, 0.607], ["Al", 0.4068, 0.2711, 0.7521], ["Be", 0.2033, 0.6949, 0.2147], ["Al", 0.3671, 0.4854, 0.8461], ["Be", 0.4418, 0.731, 0.0966], ["O", 0.8522, 0.5621, 0.6632], ["O", 0.1928, 0.8083, 0.8135], ["Be", 0.6066, 0.0194, 0.5404], ["Be", 0.7192, 0.2673, 0.9224], ["Be", 0.9594, 0.6871, 0.8774], ["O", 0.4764, 0.5986, 0.3816], ["O", 0.5686, 0.8982, 0.5807], ["Al", 0.0149, 0.0694, 0.7096], ["Be", 0.791, 0.3144, 0.7452], ["O", 0.2942, 0.5242, 0.4907], ["Al", 0.4283, 0.8418, 0.5337], ["Al", 0.7681, 0.4606, 0.574], ["O", 0.3459, 0.1285, 0.7884], ["O", 0.1685, 0.028, 0.9682], ["O", 0.4608, 0.682, 0.6043], ["O", 0.3076, 0.3824, 0.7318], ["O", 0.0888, 0.4442, 0.6143], ["Al", 0.6092, 0.8356, 0.7189], ["Be", 0.6792, 0.801, 0.0745], ["O", 0.5401, 0.0334, 0.1625], ["O", 0.6053, 0.0738, 0.4152], ["O", 0.1443, 0.989, 0.7163], ["Be", 0.7081, 0.1496, 0.3603], ["Al", 0.8395, 0.8816, 0.8597], ["O", 0.1948, 0.8861, 0.3472], ["Be", 0.3294, 0.8336, 0.3327], ["O", 0.9849, 0.2602, 0.4941], ["O", 0.7128, 0.3958, 0.8365], ["O", 0.3379, 0.7413, 0.2255], ["Be", 0.933, 0.1229, 0.4734], ["Al", 0.8798, 0.2603, 0.1284], ["O", 0.0143, 0.4475, 0.1079], ["O", 0.0578, 0.612, 0.8058], ["O", 0.854, 0.4453, 0.4422], ["Be", 0.8024, 0.6778, 0.705], ["Be", 0.6105, 0.5969, 0.0954], ["O", 0.4, 0.163, 0.3202], ["Al", 0.7957, 0.7252, 0.2588], ["Al", 0.2864, 0.0443, 0.6646], ["O", 0.8907, 0.071, 0.6166], ["O", 0.7046, 0.6868, 0.1383], ["Be", 0.3945, 0.4786, 0.3836], ["Al", 0.1859, 0.5149, 0.3646], ["O", 0.641, 0.518, 0.9907], ["O", 0.7215, 0.9367, 0.776], ["O", 0.0703, 0.0753, 0.4274], ["Al", 0.7627, 0.0781, 0.7169], ["Al", 0.319, 0.1982, 0.188], ["Al", 0.5552, 0.3501, 0.2652], ["O", 0.1137, 0.7789, 0.5922], ["Al", 0.0977, 0.0808, 0.1045], ["Be", 0.4009, 0.8231, 0.9107], ["Al", 0.0964, 0.911, 0.8765], ["O", 0.8104, 0.8759, 0.238], ["Al", 0.8581, 0.0194, 0.2372], ["O", 0.6673, 0.4589, 0.2968], ["O", 0.6741, 0.7043, 0.691], ["O", 0.3149, 0.4931, 0.0002], ["Al", 0.0044, 0.5931, 0.0888], ["O", 0.8976, 0.5845, 0.967], ["O", 0.5482, 0.8265, 0.0716], ["Al", 0.1631, 0.7693, 0.4486], ["O", 0.2044, 0.0856, 0.2169], ["O", 0.6063, 0.2157, 0.9968], ["Al", 0.0936, 0.3518, 0.1828], ["Al", 0.9859, 0.5075, 0.7142], ["O", 0.7887, 0.8643, 0.0094], ["Be", 0.2718, 0.6197, 0.0181], ["Al", 0.3833, 0.2414, 0.4694], ["O", 0.0827, 0.4047, 0.3356], ["O", 0.8343, 0.1003, 0.3708], ["O", 0.7216, 0.3186, 0.6182], ["Be", 0.578, 0.6058, 0.6534], ["O", 0.6436, 0.2273, 0.2628], ["O", 0.9585, 0.9879, 0.8382], ["O", 0.631, 0.5231, 0.552], ["O", 0.2976, 0.6094, 0.7791], ["Be", 0.4988, 0.9438, 0.063], ["O", 0.8073, 0.3332, 0.0204], ["O", 0.3541, 0.7247, 0.9908], ["O", 0.4072, 0.952, 0.9632], ["O", 0.4331, 0.914, 0.3801], ["O", 0.2419, 0.3231, 0.1649], ["O", 0.0286, 0.2154, 0.1209], ["Be", 0.3861, 0.6376, 0.4952], ["Al", 0.6455, 0.1456, 0.1245], ["O", 0.3209, 0.748, 0.4568], ["O", 0.2439, 0.3125, 0.49], ["Be", 0.4099, 0.6234, 0.2537], ["Be", 0.4813, 0.2777, 0.0093], ["Be", 0.6139, 0.236, 0.614], ["O", 0.3719, 0.1763, 0.037], ["O", 0.4695, 0.3482, 0.8787], ["O", 0.4589, 0.3655, 0.3929], ["Be", 0.181, 0.675, 0.793], ["Be", 0.1561, 0.0118, 0.3367], ["O", 0.7776, 0.1925, 0.8177], ["O", 0.4793, 0.7932, 0.8011], ["O", 0.9881, 0.9786, 0.151], ["O", 0.9359, 0.7048, 0.1797], ["O", 0.1565, 0.6449, 0.0957], ["O", 0.2869, 0.12, 0.5322], ["Be", 0.9555, 0.3569, 0.3961], ["O", 0.0902, 0.2017, 0.6699], ["Be", 0.3401, 0.4272, 0.1292], ["Be", 0.0097, 0.3113, 0.6331], ["O", 0.6396, 0.1083, 0.6354], ["Al", 0.14, 0.1911, 0.5113], ["Al", 0.9208, 0.8402, 0.0984], ["O", 0.5105, 0.5461, 0.7823], ["O", 0.487, 0.6127, 0.1415], ["Be", 0.5889, 0.4614, 0.8675], ["O", 0.9222, 0.3636, 0.73], ["O", 0.8749, 0.7515, 0.792], ["Al", 0.4898, 0.0404, 0.317], ["O", 0.0079, 0.8064, 0.9656], ["Al", 0.6293, 0.5742, 0.403], ["O", 0.3153, 0.5073, 0.2642], ["Al", 0.2369, 0.4236, 0.6019], ["Be", 0.7928, 0.4139, 0.3246], ["O", 0.4645, 0.3513, 0.1384], ["O", 0.1387, 0.6547, 0.3412], ["O", 0.3277, 0.9052, 0.6347], ["O", 0.7975, 0.1176, 0.1317], ["O", 0.8734, 0.3223, 0.2719], ["O", 0.7389, 0.6784, 0.3919], ["Be", 0.4227, 0.6745, 0.7477]]}, "run_times": ["r²SCAN and HSE06 on the channel's crystal in our DFT code (4 atoms): 11 s on 16 vCPUs (Intel Xeon).", "melt, quench and vibrations of the glass with PET-MAD, 6 runs (135 atoms): 2,128 to 3,064 s each on 4 vCPUs (AMD EPYC).", "r²SCAN relaxation of the glass in our DFT code, 6 runs (135 atoms): 170 to 282 s each on 16 vCPUs (AMD EPYC, Intel Xeon).", "levels of the glass in our DFT code, once with HSE06 and twice with dielectric-dependent PBE0, 6 runs (135 atoms): 142 to 281 s each on 16 vCPUs (AMD EPYC, Intel Xeon).", "melt and quench of the insulator on the channel with PET-MAD, 10 runs (321 atoms): 1,097 to 2,917 s each on 16 vCPUs (AMD EPYC, Intel Xeon).", "r²SCAN relaxation of the stack in our DFT code, 10 runs (411 atoms): 335 to 774 s each on 16 vCPUs (AMD EPYC, Intel Xeon)."]}